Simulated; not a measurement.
{"formula": "NbMnP", "space_group": "Pnma", "property": "Raman spectrum", "method": {"name": "harmonic modes at Γ, from force constants by displacements in r²SCAN", "program": "The DFT code, with our own scripts for the modes and their symmetries", "known_error": "In our tests on 8 metals, half of 23 measured Raman lines were met within 2.1%, but three were 13 to 15% off."}, "notes": ["Only a few kinds of bond are examined in naming a mode's motion, so it may also stretch others.", "The lines' areas aren't calculated.", "Scattering by magnons is left out.", "The k-points can move a metal's low modes far: in our tests a denser mesh raised one by half in one metal, and made a large imaginary one real in another.", "The remaining notes are on the crystal's structure and ground state.", "r²SCAN can give a metal moments that are too large, or that the real one lacks, and can choose the wrong order."], "caution": "Some of these results are doubtful; see the notes after them.", "values": {"lines_allowed_by_symmetry": 18, "strongest_line_cm-1": null, "strongest_line_percent_of_area": null, "strongest_line_efficiency_1e-9_per_cm_per_sr": null, "total_efficiency_1e-9_per_cm_per_sr": null, "lines": [{"frequency_cm-1": 139, "symmetry": "Ag", "kinetic_energy_and_motion": "Nb 76%"}, {"frequency_cm-1": 141, "symmetry": "B1g", "kinetic_energy_and_motion": "Nb 89%"}, {"frequency_cm-1": 164, "symmetry": "B3g", "kinetic_energy_and_motion": "Nb 91%"}, {"frequency_cm-1": 165, "symmetry": "B2g", "kinetic_energy_and_motion": "Nb 89%"}, {"frequency_cm-1": 173, "symmetry": "Ag", "kinetic_energy_and_motion": "Nb 75%, P 17%"}, {"frequency_cm-1": 203, "symmetry": "B2g", "kinetic_energy_and_motion": "Nb 98%"}, {"frequency_cm-1": 208, "symmetry": "B1g", "kinetic_energy_and_motion": "Mn 84%, P 16%"}, {"frequency_cm-1": 226, "symmetry": "B3g", "kinetic_energy_and_motion": "Mn 76%"}, {"frequency_cm-1": 231, "symmetry": "Ag", "kinetic_energy_and_motion": "Mn 69%, Nb 19%"}, {"frequency_cm-1": 256, "symmetry": "B2g", "kinetic_energy_and_motion": "Mn 84%"}, {"frequency_cm-1": 259, "symmetry": "Ag", "kinetic_energy_and_motion": "Mn 73%, Nb 16%"}, {"frequency_cm-1": 261, "symmetry": "B2g", "kinetic_energy_and_motion": "Mn 94%"}, {"frequency_cm-1": 340, "symmetry": "B2g", "kinetic_energy_and_motion": "P 88%; stretches Mn–P"}, {"frequency_cm-1": 353, "symmetry": "Ag", "kinetic_energy_and_motion": "P 73%, Mn 15%; stretches Mn–P"}, {"frequency_cm-1": 376, "symmetry": "B3g", "kinetic_energy_and_motion": "P 85%; stretches Mn–P"}, {"frequency_cm-1": 379, "symmetry": "B2g", "kinetic_energy_and_motion": "P 90%; stretches Mn–P"}, {"frequency_cm-1": 389, "symmetry": "Ag", "kinetic_energy_and_motion": "P 74%, Mn 24%; stretches Mn–P"}, {"frequency_cm-1": 398, "symmetry": "B1g", "kinetic_energy_and_motion": "P 74%, Mn 15%; stretches Mn–P"}], "optical_modes_by_where_symmetry_allows_them": {"Raman": "6Ag + 3B1g + 6B2g + 3B3g", "infrared": "5B1u + 2B2u + 5B3u", "neither Raman nor infrared": "3Au"}}, "structure": {"cell": {"a": 6.22, "b": 3.504, "c": 7.421}, "sites": [["Nb", "4c", 0.0332, 0.25, 0.1669], ["Mn", "4c", 0.1392, 0.25, 0.5611], ["P", "4c", 0.267, 0.25, 0.8678]], "relaxed_in": "r²SCAN", "starting_structure": "a calculated one from the Materials Project"}, "ground_state": {"method": "r²SCAN", "program": "dft", "energy_above_hull_meV_per_atom": 0, "magnetic_order": "antiferromagnetic"}, "notes_on_the_results": {"notes": ["In r²SCAN the crystal has no gap, so any laser would be in resonance.", "A separate calculation of its harmonic spectrum, by frozen waves, found no imaginary mode at its own wavevectors."]}, "run_times": {"this_property": ["r²SCAN finite-difference Γ-point phonons with their ground state (12 atoms, 540 k-points, spin-polarised): 23 min on 16 vCPUs (AMD EPYC)."]}}